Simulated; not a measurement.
{"formula": "Sr2CaWN4", "space_group": "Pmn2_1", "property": "Raman spectrum", "method": {"name": "harmonic modes at Γ, from force constants, Born charges and Raman tensors by perturbation theory in r²SCAN, with Placzek's formula for a powder's areas at 532 nm and 300 K, off resonance", "program": "The DFT code, with our own scripts for the modes, their symmetries and their areas", "known_error": "In our tests on 40 insulators, half of 110 measured Raman lines were met within 1.4%, and nine in ten within 7%; the line of largest area was the one that is measured strongest in 8 of 10 crystals (whose spectra we took from memory), and no efficiency was set against a measured one."}, "notes": ["Strongest means of largest area. Widths aren't calculated, and a narrow line may stand taller.", "Only a few kinds of bond are examined in naming a mode's motion, so it may also stretch others.", "Polar modes are given at their transverse frequencies, with only the Raman area that is scattered within about 15 cm⁻¹ of those. Their longitudinal and oblique waves scatter at other frequencies, and are left out of the lines, the total and the shares.", "Stability away from Γ wasn't calculated.", "The values leave out spin–orbit coupling.", "The remaining notes are on the crystal's structure and ground state.", "The gap in r²SCAN is typically 20 to 30% too narrow, by our tests."], "caution": "Some of these results are doubtful; see the notes after them.", "structure": {"cell": {"a": 7.669, "b": 6.862, "c": 5.637}, "sites": [["Sr", "4b", 0.2443, 0.1762, 0], ["Ca", "2a", 0, 0.3563, 0.4923], ["W", "2a", 0, 0.6703, 0.9682], ["N", "2a", 0, 0.4103, 0.0739], ["N", "2a", 0, 0.6605, 0.6416], ["N", "4b", 0.2099, 0.8042, 0.044]], "relaxed_in": "r²SCAN", "starting_structure": "a calculated one from the Alexandria database"}, "values": {"lines_allowed_by_symmetry": 45, "strongest_line_cm-1": 419, "strongest_line_percent_of_area": 13, "strongest_line_efficiency_1e-9_per_cm_per_sr": 110, "total_efficiency_1e-9_per_cm_per_sr": 860, "lines": [{"frequency_cm-1": 69, "symmetry": "A2", "area_percent_of_strongest": 11, "kinetic_energy_and_motion": "Sr 60%, W 21%"}, {"frequency_cm-1": 97, "symmetry": "A2", "area_percent_of_strongest": "<1", "kinetic_energy_and_motion": "Sr 54%, W 31%"}, {"frequency_cm-1": 102, "symmetry": "A1", "area_percent_of_strongest": 24, "kinetic_energy_and_motion": "W 53%, Sr 34%; shifts WN₄ groups"}, {"frequency_cm-1": 108, "symmetry": "B2", "area_percent_of_strongest": "<1", "kinetic_energy_and_motion": "W 66%, Sr 20%; shifts WN₄ groups"}, {"frequency_cm-1": 108, "symmetry": "B1", "area_percent_of_strongest": 1, "kinetic_energy_and_motion": "Sr 88%"}, {"frequency_cm-1": 118, "symmetry": "A1", "area_percent_of_strongest": 3, "kinetic_energy_and_motion": "Sr 51%, Ca 23%"}, {"frequency_cm-1": 126, "symmetry": "A2", "area_percent_of_strongest": "<1", "kinetic_energy_and_motion": "Sr 71%"}, {"frequency_cm-1": 134, "symmetry": "B2", "area_percent_of_strongest": "<1", "kinetic_energy_and_motion": "Sr 65%, Ca 19%"}, {"frequency_cm-1": 135, "symmetry": "A2", "area_percent_of_strongest": "<1", "kinetic_energy_and_motion": "Sr 70%, Ca 23%"}, {"frequency_cm-1": 142, "symmetry": "B1", "area_percent_of_strongest": 7, "kinetic_energy_and_motion": "Sr 90%"}, {"frequency_cm-1": 150, "symmetry": "A1", "area_percent_of_strongest": 29, "kinetic_energy_and_motion": "Sr 58%, W 31%"}, {"frequency_cm-1": 155, "symmetry": "B1", "area_percent_of_strongest": 7, "kinetic_energy_and_motion": "Sr 63%, W 17%"}, {"frequency_cm-1": 171, "symmetry": "B2", "area_percent_of_strongest": "<1", "kinetic_energy_and_motion": "Sr 72%"}, {"frequency_cm-1": 192, "symmetry": "B2", "area_percent_of_strongest": 2, "kinetic_energy_and_motion": "Sr 53%, W 32%"}, {"frequency_cm-1": 193, "symmetry": "A1", "area_percent_of_strongest": 13, "kinetic_energy_and_motion": "Sr 75%, W 20%"}, {"frequency_cm-1": 194, "symmetry": "B1", "area_percent_of_strongest": 4, "kinetic_energy_and_motion": "Ca 82%"}, {"frequency_cm-1": 198, "symmetry": "A2", "area_percent_of_strongest": 54, "kinetic_energy_and_motion": "Ca 55%, Sr 28%"}, {"frequency_cm-1": 207, "symmetry": "B2", "area_percent_of_strongest": 2, "kinetic_energy_and_motion": "Ca 68%, Sr 23%"}, {"frequency_cm-1": 212, "symmetry": "A1", "area_percent_of_strongest": 39, "kinetic_energy_and_motion": "Ca 86%"}, {"frequency_cm-1": 244, "symmetry": "A1", "area_percent_of_strongest": 70, "kinetic_energy_and_motion": "Ca 52%, Sr 30%"}, {"frequency_cm-1": 250, "symmetry": "B2", "area_percent_of_strongest": 16, "kinetic_energy_and_motion": "Ca 67%, Sr 19%"}, {"frequency_cm-1": 278, "symmetry": "A2", "area_percent_of_strongest": 7, "kinetic_energy_and_motion": "N 84%; turns WN₄ groups"}, {"frequency_cm-1": 286, "symmetry": "B1", "area_percent_of_strongest": "<1", "kinetic_energy_and_motion": "N 81%; turns WN₄ groups"}, {"frequency_cm-1": 304, "symmetry": "B2", "area_percent_of_strongest": 6, "kinetic_energy_and_motion": "N 74%, Ca 19%"}, {"frequency_cm-1": 307, "symmetry": "A2", "area_percent_of_strongest": 14, "kinetic_energy_and_motion": "N 89%; turns WN₄ groups"}, {"frequency_cm-1": 321, "symmetry": "A1", "area_percent_of_strongest": 4, "kinetic_energy_and_motion": "N 78%, Ca 17%; turns WN₄ groups"}, {"frequency_cm-1": 326, "symmetry": "B1", "area_percent_of_strongest": 26, "kinetic_energy_and_motion": "N 99%; turns WN₄ groups"}, {"frequency_cm-1": 366, "symmetry": "A1", "area_percent_of_strongest": 26, "kinetic_energy_and_motion": "N 87%; bends WN₄ groups"}, {"frequency_cm-1": 400, "symmetry": "B2", "area_percent_of_strongest": 1, "kinetic_energy_and_motion": "N 88%; bends WN₄ groups"}, {"frequency_cm-1": 408, "symmetry": "A1", "area_percent_of_strongest": 43, "kinetic_energy_and_motion": "N 96%; bends WN₄ groups"}, {"frequency_cm-1": 410, "symmetry": "B2", "area_percent_of_strongest": 12, "kinetic_energy_and_motion": "N 93%; bends WN₄ groups"}, {"frequency_cm-1": 415, "symmetry": "B1", "area_percent_of_strongest": 13, "kinetic_energy_and_motion": "N 95%; bends WN₄ groups"}, {"frequency_cm-1": 419, "symmetry": "A2", "area_percent_of_strongest": 100, "kinetic_energy_and_motion": "N 96%; bends WN₄ groups"}, {"frequency_cm-1": 489, "symmetry": "B1", "area_percent_of_strongest": 80, "kinetic_energy_and_motion": "N 96%; bends WN₄ groups"}, {"frequency_cm-1": 496, "symmetry": "A2", "area_percent_of_strongest": 10, "kinetic_energy_and_motion": "N 97%; bends WN₄ groups"}, {"frequency_cm-1": 498, "symmetry": "B2", "area_percent_of_strongest": 35, "kinetic_energy_and_motion": "N 92%; bends WN₄ groups"}, {"frequency_cm-1": 499, "symmetry": "A1", "area_percent_of_strongest": 27, "kinetic_energy_and_motion": "N 92%; bends WN₄ groups"}, {"frequency_cm-1": 646, "symmetry": "B1", "area_percent_of_strongest": 1, "kinetic_energy_and_motion": "N 90%; stretches W–N antisymmetrically"}, {"frequency_cm-1": 672, "symmetry": "A1", "area_percent_of_strongest": "<1", "kinetic_energy_and_motion": "N 90%; stretches W–N antisymmetrically"}, {"frequency_cm-1": 695, "symmetry": "A2", "area_percent_of_strongest": 3, "kinetic_energy_and_motion": "N 90%; stretches W–N antisymmetrically"}, {"frequency_cm-1": 718, "symmetry": "A1", "area_percent_of_strongest": 8, "kinetic_energy_and_motion": "N 92%; stretches W–N antisymmetrically"}, {"frequency_cm-1": 718, "symmetry": "B2", "area_percent_of_strongest": 2, "kinetic_energy_and_motion": "N 91%; stretches W–N antisymmetrically"}, {"frequency_cm-1": 749, "symmetry": "B2", "area_percent_of_strongest": "<1", "kinetic_energy_and_motion": "N 93%; stretches W–N antisymmetrically"}, {"frequency_cm-1": 885, "symmetry": "A1", "area_percent_of_strongest": 41, "kinetic_energy_and_motion": "N 99%; stretches W–N symmetrically"}, {"frequency_cm-1": 888, "symmetry": "B2", "area_percent_of_strongest": 9, "kinetic_energy_and_motion": "N 99%; stretches W–N symmetrically"}], "optical_modes_by_where_symmetry_allows_them": {"Raman": "10A2", "Raman and infrared": "13A1 + 9B1 + 13B2"}, "mean_electronic_permittivity": 4.63}, "ground_state": {"method": "r²SCAN", "program": "dft", "energy_above_hull_meV_per_atom": 55, "magnetic_order": "none"}, "notes_on_the_results": {"notes": ["The line at 489 cm⁻¹ is 80% as strong as the strongest, so a small error could make them change places.", "In the vibration at 419 cm⁻¹, with the largest move of an atom taken as 0.1 Å, the first-order changes of length include −0.02 to +0.02 Å for Ca–N (2.25 to 2.50 Å long, and changing most at 2.50) and −0.08 to +0.08 Å for Sr–N (2.40 to 2.60 Å long, and changing most at 2.50).", "For the three strongest lines, the sites with at least 15% of the kinetic energy are: N1 (65%) and N3 (27%) in the A2 line at 419 cm⁻¹; N2 (89%) in the B1 line at 489 cm⁻¹; Ca (52%) and Sr (30%) in the A1 line at 244 cm⁻¹. An element's sites are numbered in the structure's order.", "With a least direct gap of only 2.58 eV in r²SCAN, the Raman strengths are rough, and in our test a gap of 1.2 eV gave ZnO the wrong strongest line. They grow fast as a gap narrows, so any error in the gap shows in them, and a laser of 2.33 eV that is near the real gap, or above it, gives other strengths, by resonance.", "The remaining notes are on the crystal's structure and ground state.", "In a separate calculation of its elastic constants at 0 K, a strain lowered the structure's energy, so it came out mechanically unstable. These values are for it undistorted."]}, "run_times": {"this_property": ["r²SCAN DFPT Γ-point phonons, permittivity and Born charges with their ground state (16 atoms, 48 k-points, further k-points of its own for the field's response): 1.8 min on 16 vCPUs (Intel Xeon).", "r²SCAN DFPT Raman tensors and χ⁽²⁾ with their ground state (16 atoms, 48 k-points, further k-points of its own for the field's response): 54 s on 16 vCPUs (AMD EPYC).", "Together these used 42 vCPU-minutes."]}}